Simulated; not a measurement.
{"formula": "Na2Si2O5", "space_group": "Pna2_1", "property": "Bader charges", "method": {"name": "r²SCAN, with Bader's analysis of the density", "program": "our DFT code", "known_error": "In our tests on over 100 crystals, our DFT code's and VASP's mean charges of an element differed by 0.01 e in the median, and by about 0.3 e at most, in perchlorates, where our DFT code's match a calculation with all the electrons."}, "notes": ["A Bader charge is not an oxidation state: in a salt it's usually smaller, and in an alloy it also counts how the atoms share the space.", "Our own script averages the atoms' charges, and gives any maximum of the density on a bond between two like atoms of a non-metal or metalloid to those atoms.", "The remaining notes are on the crystal's structure and ground state.", "The gap in r²SCAN is typically 20 to 30% too narrow, by our tests."], "values": {"mean_charges_e": {"Na": 0.89, "Si": 3.32, "O": -1.68}, "mean_basin_volumes_Å3": {"Na": 8.9, "Si": 2.8, "O": 18.3}}, "structure": {"cell": {"a": 8.124, "b": 11.905, "c": 4.813}, "sites": [["Na", "4a", 0.0649, 0.2264, 0], ["Na", "4a", 0.1881, 0.6911, 0.0249], ["Si", "4a", 0.0525, 0.932, 0.9509], ["Si", "4a", 0.1084, 0.5256, 0.5682], ["O", "4a", 0.0285, 0.1858, 0.5158], ["O", "4a", 0.0285, 0.9618, 0.6193], ["O", "4a", 0.0571, 0.5139, 0.8981], ["O", "4a", 0.165, 0.6506, 0.5063], ["O", "4a", 0.249, 0.4293, 0.5112]], "relaxed_in": "r²SCAN", "starting_structure": "a measured one from the Crystallography Open Database"}, "ground_state": {"method": "r²SCAN", "program": "our DFT code", "energy_above_hull_meV_per_atom": 0, "magnetic_order": "none"}, "run_times": {"this_property": ["Our DFT code, r²SCAN single point with Bader charges (36 atoms, 96 k-points): 25 s on 16 vCPUs (AMD EPYC)."]}}